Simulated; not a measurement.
{"formula": "InAlP2", "space_group": "P-4m2", "property": "a dopant's or impurity's charge states, levels and formation energy", "of": {"defect": "Er on Al's site"}, "series": ["Guests on Al's site in InAlP2 (P-4m2)", "Er on Al's site in different crystals"], "results": {"r²SCAN": {"method": {"name": "r²SCAN supercell at one k-point, searched from several starting structures in PBEsol, corrected for its size, and set against HSE06's band edges, with the energies of the states that are stable or nearly so from a larger supercell of 96 atoms, with the 4f electrons of Er held in the core, as many as Er³⁺ has", "program": "VASP 6.6.1 for the supercells and the alignment of the band edges, and our DFT code for the host's permittivities, gap in HSE06 and competing phases, with our own scripts for the search, the relaxations and the size correction", "known_error": "As it's run here, against 16 measured levels of s and p elements on a site (12 in Si or Ge), this method was 0.09 eV off on average, or 7% of the gap (34% at worst), where guessing mid-gap is 31% off. That passed our mark. It gave no value for 2 more. The tests of the method as it's run here weren't blind: the calculation, and our rules for which values count, were refined after results on those cases had been seen, though nothing was fitted to them. Any level at which the 4f shell of Er gains or loses an electron is missing, and so is any charge that needs one. Formation energies were checked only for 8 interstitial 3d metals in Si, and were 0.43 eV (16%) from measured ones on average, and mostly too low.", "formation_energies": "They are VASP's, all raised by 0.08 eV, which is our DFT code's difference from it on single points at a charge of 0, each with its own elements. That is because VASP's PAW files here are lighter."}, "values": {"host_band_gap_in_HSE06_eV": 2.27, "stable_charges": [0], "transition_levels": [], "formation_energy_with_fermi_level_at_valence_band_top_eV": {"0": 1.67}, "formation_energy_with_fermi_level_in_mid_gap_eV": 1.67, "growth_for_these_energies": {"favours_the_defect": "most", "chemical_potentials_from_elements_at_0_K_eV": {"Er": -3.66, "Al": -1.49}, "in_equilibrium_with": ["the phases into which the crystal would decompose, in its place", "solid AlP from the Materials Project", "solid ErP from the Materials Project"]}}, "bader_charges": {"method": "Bader's partition of r²SCAN's density in our DFT code, on VASP's structures and spins, in units of e. They are usually much smaller than formal charges.", "by_the_cell's_charge": {"0": {"guest": 1.77, "atom_that_it_replaces": 2.2, "nearest_neighbours": [{"element": "P", "count": 4, "mean_charge": -1.49, "in_the_perfect_crystal": -1.58}]}}}, "second_code": {"method": "Our DFT code repeated the stable states in r²SCAN as single points on VASP's structures and spins, with its own PAW files and its own energies of the elements. It then searched each for a lower electronic state, with the spin free and the atoms held. The structures, the band edges, any change in a larger supercell and any hydrogen-like estimate are taken from the first calculation, so those aren't checked.", "formation_energy_from_the_elements_in_mid_gap": {"VASP_eV": -0.58, "dft_eV": -0.5, "difference_as_percent": 13.9}, "search_by_charge": {"0": "It found no state more than 0.05 eV lower."}}}, "HSE06": {"method": {"name": "HSE06 supercell at one k-point, with the atoms relaxed from where r²SCAN left them after a search in PBEsol, and corrected for its size, with r²SCAN's changes of energy in a larger supercell of 96 atoms, with the 4f electrons of Er held in the core, as many as Er³⁺ has", "program": "Our DFT code, after the semilocal runs in VASP 6.6.1, with our own scripts for the search, the relaxations and the size correction", "known_error": "As it's run here, against 18 measured levels of s and p elements on a site (13 in Si or Ge), this method was 0.08 eV off on average, or 9% of the gap (36% at worst), and mostly too high, where guessing mid-gap is 32% off. That passed our mark. The tests of the method as it's run here weren't blind: the calculation, and our rules for which values count, were refined after results on those cases had been seen, though nothing was fitted to them. Any level at which the 4f shell of Er gains or loses an electron is missing, and so is any charge that needs one."}, "values": {"host_band_gap_eV": 2.27, "stable_charges": [0], "transition_levels": []}}, "DD-RSH-CAM": {"method": {"name": "DD-RSH-CAM supercell at one k-point, with the atoms relaxed from where r²SCAN left them after a search in PBEsol, and corrected for its size, with r²SCAN's changes of energy in a larger supercell of 96 atoms, with the 4f electrons of Er held in the core, as many as Er³⁺ has", "program": "Our DFT code, after the semilocal runs in VASP 6.6.1, with our own scripts for the search, the relaxations and the size correction", "known_error": "As it's run here, against 16 measured levels of s and p elements on a site (13 in Si or Ge), this method was 0.10 eV off on average, or 10% of the gap (42% at worst), and mostly too high, where guessing mid-gap is 31% off. That passed our mark. It gave no value for 2 more. The tests of the method as it's run here weren't blind: the calculation, and our rules for which values count, were refined after results on those cases had been seen, though nothing was fitted to them. Any level at which the 4f shell of Er gains or loses an electron is missing, and so is any charge that needs one."}, "values": {"host_band_gap_eV": 2.37, "stable_charges": [0], "transition_levels": []}}}, "agreement": "The functionals r²SCAN, HSE06 and DD-RSH-CAM agree that this defect stays neutral, with no donor or acceptor level. These results aren't independent: the hybrids start from r²SCAN's structures and spins, or from each other's, and try no other charge, and r²SCAN takes HSE06's band edges.", "formation_energy_from_the_elements_in_mid_gap": {"about": "The guest comes from its element at 0 K, and any atom that it replaces returns to its own, so no compound limits their chemical potentials. The Fermi level is in the middle of HSE06's gap, and each method has its own lowest charge there. The elements have r²SCAN's structures and magnetic orders in each method, but for weak moments and moves worth under 0.05 eV, and any change that r²SCAN found in a larger supercell is added in each. Unless it's noted otherwise, the r²SCAN and rev-vdW-DF2 values are VASP's, shifted by our DFT code's difference from it on single points in r²SCAN. The HSE06 value comes from the same code and supercells as its levels, with no dispersion forces. The rev-vdW-DF2 value comes from single points in VASP on r²SCAN's structures and spins, at each charge within 0.5 eV of the lowest in r²SCAN. HSE06's and rev-vdW-DF2's formation energies haven't been checked against measurements. The 4f electrons of Er are held in the core, in the metal too, which may move all these values alike by some tenths of an eV.", "r²SCAN": {"program": "VASP, shifted towards our DFT code", "charge": 0, "energy_eV": -0.5}, "HSE06": {"program": "our DFT code", "charge": 0, "energy_eV": -0.46, "by_charge_with_fermi_level_at_valence_band_top_eV": {"0": -0.46}}, "rev-vdW-DF2": {"program": "VASP, shifted towards our DFT code", "charge": 0, "energy_eV": -0.13}, "agreement": {"on_the_sign": "they agree", "spread_eV": 0.37, "spread_as_percent_of_the_mean_size": 102}}, "explaining_quantities": {"about": "These are for the first supercell, and the charges that came out stable, except those whose energy is only an estimate. Each functional relaxes from the last one's structure, and stops once it's predicted to gain under 8 meV more (16 in r²SCAN, after its first step), so distances may be a few hundredths of an Å off its own minimum, or still the last one's. One k-point can split bonds that should be equal, by as much as 6% for a soft centre in a narrow gap, and so a splitting of that size doesn't show a real distortion. A guest's move off its site may be false too. Orbitals are Kohn–Sham ones at the supercell's one k-point, which misses the band edges, and count from that functional's own valence-band top with no correction for the cell's charge, so they aren't transition levels. The nearest atoms needn't all be bonded.", "host_band_edges_on_r²SCAN's_structure_with_the_mean_potentials_aligned": {"r²SCAN": {"valence_band_top_eV": 0.0, "conduction_band_bottom_eV": 1.92}, "HSE06": {"valence_band_top_eV": -0.27, "conduction_band_bottom_eV": 2.0}}, "host_static_permittivity_in_r²SCAN_principal_values": [10.9, 10.9, 11.0], "r²SCAN": {"moments_and_shares": "within VASP's atomic spheres", "nearest_atoms_of_the_replaced_atom_Å": {"P": [2.39, 2.39, 2.39, 2.39]}, "by_charge": {"0": {"no_atom_moved_in_this_functional": true, "nearest_atoms_Å": {"P": [2.63, 2.63, 2.64, 2.64]}, "guest_off_its_site_Å": 0.02, "largest_move_of_a_host_atom_Å": 0.26, "the_cell's_moment_μB": 0, "highest_filled_orbital": {"eV": -0.37, "percent_on_the_guest": 8}, "lowest_empty_orbital": {"eV": 2.18, "percent_on_the_guest": 9}}}}, "HSE06": {"moments_and_shares": "Hirshfeld's and Voronoi's, in our DFT code", "nearest_atoms_of_the_replaced_atom_Å": {"P": [2.39, 2.39, 2.39, 2.39]}, "by_charge": {"0": {"nearest_atoms_Å": {"P": [2.66, 2.66, 2.67, 2.67]}, "guest_off_its_site_Å": 0.01, "largest_move_of_a_host_atom_Å": 0.28, "the_cell's_moment_μB": 0, "highest_filled_orbital": {"eV": -0.41, "percent_on_the_guest": 2}, "lowest_empty_orbital": {"eV": 2.56, "percent_on_the_guest": 3}}}}, "DD-RSH-CAM": {"moments_and_shares": "Hirshfeld's and Voronoi's, in our DFT code", "nearest_atoms_of_the_replaced_atom_Å": {"P": [2.39, 2.39, 2.39, 2.39]}, "by_charge": {"0": {"nearest_atoms_Å": {"P": [2.67, 2.67, 2.68, 2.68]}, "guest_off_its_site_Å": 0.01, "largest_move_of_a_host_atom_Å": 0.3, "the_cell's_moment_μB": 0, "highest_filled_orbital": {"eV": -0.4, "percent_on_the_guest": 2}, "lowest_empty_orbital": {"eV": 2.69, "percent_on_the_guest": 3}}}}}, "structure": {"host": {"relaxed_in": "r²SCAN", "relaxed_by": "our DFT code", "cell": {"a": 4.016, "c": 5.694}, "sites": [["In", "1a", 0, 0, 0], ["Al", "1c", 0.5, 0.5, 0.5], ["P", "2g", 0, 0.5, 0.2724]], "starting_structure": "a calculated one, made by putting other elements into a structure from the Materials Project or the Crystallography Open Database and relaxing it with the learned potential PET-OMat"}, "defect_in_r²SCAN": {"supercell_vectors_Å": [[-4.016, -8.033, -5.694], [4.016, -8.033, 5.694], [-8.033, 4.016, 5.694]], "the_16_nearest_atoms_from_the_guest_by_charge_Å": {"0": [["P", 0.0, -2.21, 1.44], ["P", 0.0, 2.22, 1.42], ["P", -2.22, 0.01, -1.42], ["P", 2.23, 0.02, -1.42], ["Al", 0.02, -4.06, 0.01], ["In", 2.04, -2.02, -2.89], ["Al", -0.02, 4.08, 0.0], ["In", -2.05, -2.02, 2.89], ["In", 2.05, -2.03, 2.89], ["In", -2.06, -2.03, -2.9], ["In", 2.03, 2.06, -2.89], ["In", -2.05, 2.06, 2.88], ["In", 2.04, 2.06, 2.89], ["Al", 4.1, 0.03, 0.0], ["In", -2.05, 2.04, -2.9], ["Al", -4.11, 0.0, -0.03]]}}}, "notes": {"on all the methods": ["Charges from +2 to −2 were calculated, in a supercell of 48 atoms whose images lie 10.6 Å apart. There, at one mean-value k-point, away from Γ, VASP relaxed 21 defect structures with PBEsol, and then, with r²SCAN, the best at each charge that the defect held. A relaxation stops, often at its first step in the second functional, once it is predicted to gain under 4 meV more in the first or 8 meV in the second (16 after its first step), and that gain is counted. One that runs out of steps may have up to 50 meV left. The size correction (after Kumagai and Oba) uses a static permittivity of 10.9 to 11.0 by axis. Of the structures in PBEsol, 4 began from random distortions, at a charge of 0. Where PBEsol left other forms near the best there, the lowest few were relaxed in r²SCAN too. That stage found no clearly lower state that is counted.", "The 4f electrons of Er are held in the core, so any band edge, level or trapping that they would bring is left out.", "An electron that might trap itself beside it wasn't sought.", "Only the nearest neighbours are listed, so longer bonds may be left out.", "Every value leaves out spin–orbit coupling, which in r²SCAN narrows the host's gap by 0.05 eV (3%).", "The host was relaxed with its symmetry kept. On a coarser k-mesh that both codes took, VASP's gap with the supercell's PAW files differs from our DFT code's in HSE06 by +0.003 eV (+0.1%), and in DD-RSH-CAM by +0.011 eV (+0.5%).", "DD-RSH-CAM's share of exact exchange comes from the electronic permittivity in r²SCAN, and wasn't made self-consistent. Fitted to the screening in the random-phase approximation on r²SCAN's bands, its inverse range is 1.22 Å⁻¹.", "The search can still miss a lower structure. In 91 settled defects of a random sample, twelve further random starting structures at each charge that they held lowered the least energy at some Fermi level by over 0.1 eV in 11, in r²SCAN's first supercell. The median of those falls was 0.4 eV (17% of the gap), and the largest 1.9 eV. Counting unstable charges too, 27 of 424 states fell by over 0.1 eV. This record's values include no such further random structures.", "To scale any error here, 0.1 eV is 4.4% of this crystal's gap in HSE06. The tests and other runs of ours that the methods' notes cite mostly used earlier builds of the programs."], "on r²SCAN": ["Aligned by the mean electrostatic potential, HSE06's valence-band top lies 0.27 eV below r²SCAN's, and its conduction-band bottom 0.08 eV above r²SCAN's, whose gap is 1.92 eV with the supercell's settings. Unless it is said below, a deep level stays put while those edges move, so its depth changes by that edge's shift.", "With r²SCAN, VASP also relaxed the states that are stable or nearly so in a larger supercell, of 96 atoms whose images lie 13.9 Å apart, and corrected them likewise. That changed their energies by +0.04 eV at 0. The results include those changes, while the structures are the first cell's. Any other charge takes the change of the nearest one that was repeated. Counting from the valence-band top, the first cell alone gave no level in the gap.", "The defect is neutral at every Fermi level, with no level in the gap.", "At a charge of 0, it has 4 P at 2.64 Å, where Al had 4 P at 2.39 Å.", "These energies put the crystal 14 meV per atom above its competing phases of other formulas, which is within the functional's error, so it is taken as level with them, which narrows the chemical potentials' range or fixes them.", "With the Fermi level at the valence-band top, the formation energy is 3.46 eV at a charge of +2. By these runs that charge is never stable, and in a larger cell the defect may not keep it.", "The chemical potentials rest on energies at 0 K in r²SCAN, by our DFT code, of the elements, the host and any competing phases, each relaxed within its symmetry and searched for lower magnetic states in small cells. Those phases were picked from lists of known and predicted crystals by earlier calculations and learned potentials' estimates, so one may have been missed. Unmeasured cells that seem to be only the host with a little of the guest weren't counted.", "The formation energy depends only on the difference between the two chemical potentials, and other pairs may give the same.", "In our DFT code's runs too the 4f electrons of Er were held in the core, which can put a potential that is counted from the metal some tenths of an eV off."], "on HSE06": ["Our DFT code then relaxed the perfect cell and two of the defect's structures in HSE06, on the same lattice. The perfect cell's atoms hardly moved. The valence-band top and the gap of 2.27 eV are HSE06's by our DFT code for the crystal's own cell, whose atoms were relaxed likewise, but on a k-mesh and with its symmetry kept. That hardly changed the gap.", "At each structure's end our DFT code searched for a lower electronic state, with the net spin free. The atoms were held in that search, so it can miss a state that is lower only once they have moved. For the states that count it found none more than 0.03 eV lower.", "With r²SCAN, VASP also relaxed the states that are stable or nearly so in a larger supercell, of 96 atoms whose images lie 13.9 Å apart, and corrected them likewise. That changed their energies by +0.04 eV at 0. HSE06 wasn't run in that cell, and its energies at those charges are given the same changes. Any other charge takes the change of the nearest one that was repeated.", "The defect is neutral at every Fermi level, with no level found in the gap. No positive state was found to be stable in the gap. No negative state was found to be stable in the gap.", "Counting from the valence-band top, the study from r²SCAN's energies, in the same gap, has no level in the gap.", "At a charge of 0, it has 4 P at 2.66 Å, where Al had 4 P at 2.39 Å.", "The defect's own relaxation in HSE06 gained 0.04 eV at +2 and 0.01 eV at 0."], "on DD-RSH-CAM": ["Our DFT code then relaxed the perfect cell and two of the defect's structures in DD-RSH-CAM, on the same lattice. The perfect cell's atoms moved by up to 0.01 Å, which gained 0.00 eV, and the defect's structures were given the same moves beforehand. The valence-band top and the gap of 2.38 eV are DD-RSH-CAM's by our DFT code for the crystal's own cell, whose atoms were relaxed likewise, but on a k-mesh and with its symmetry kept. That hardly changed the gap. DD-RSH-CAM's share of exact exchange falls from 100% at short range to 12% at long range, which is the inverse of the crystal's electronic permittivity, and is half way between at 0.4 Å.", "At each structure's end our DFT code searched for a lower electronic state, with the net spin free. The atoms were held in that search, so it can miss a state that is lower only once they have moved. For the states that count it found none more than 0.03 eV lower.", "With r²SCAN, VASP also relaxed the states that are stable or nearly so in a larger supercell, of 96 atoms whose images lie 13.9 Å apart, and corrected them likewise. That changed their energies by +0.04 eV at 0. DD-RSH-CAM wasn't run in that cell, and its energies at those charges are given the same changes. Any other charge takes the change of the nearest one that was repeated.", "The defect is neutral at every Fermi level, with no level found in the gap. No positive state was found to be stable in the gap. No negative state was found to be stable in the gap.", "Counting from the valence-band top, the study from r²SCAN's energies, in HSE06's gap of 2.3 eV, has no level in the gap.", "At a charge of 0, it has 4 P at 2.67 Å, where Al had 4 P at 2.39 Å.", "The defect's own relaxation in DD-RSH-CAM gained 0.03 eV at +2 and 0.01 eV at 0."]}, "run_times": ["HSE06 single point, with a search for lower states, in our DFT code (48 atoms): 149 s on 8 vCPUs (AMD EPYC).", "HSE06 relaxation, with a search for lower states, in our DFT code, 3 runs (48 atoms): 114 to 351 s each on 8 vCPUs (AMD EPYC, Intel Xeon).", "HSE06 band edges of the host in our DFT code, 2 runs (4 atoms): 5 to 11 s each on 16 vCPUs (AMD EPYC, Intel Xeon).", "HSE06 relaxation of the host's own cell in our DFT code (4 atoms): 10 s on 8 vCPUs (Intel Xeon).", "DD-RSH-CAM single point, with a search for lower states, in our DFT code (48 atoms): 164 s on 8 vCPUs (AMD EPYC).", "DD-RSH-CAM relaxation, with a search for lower states, in our DFT code, 3 runs (48 atoms): 182 to 359 s each on 8 vCPUs (AMD EPYC, Intel Xeon).", "DD-RSH-CAM band edges of the host in our DFT code, 2 runs (4 atoms): 12 to 14 s each on 16 vCPUs (Intel Xeon).", "DD-RSH-CAM relaxation of the host's own cell in our DFT code (4 atoms): 28 s on 8 vCPUs (Intel Xeon).", "HSE06 single point of a reference in our DFT code, 2 runs (1 to 2 atoms): 11 to 21 s each on 8 vCPUs (AMD EPYC).", "r²SCAN single point, with a search for lower states, in our DFT code, 2 runs (48 atoms): 35 to 45 s each on 8 vCPUs (AMD EPYC, Intel Xeon).", "r²SCAN single point of a reference in our DFT code, 2 runs (1 to 2 atoms): 3 to 5 s each on 8 vCPUs (AMD EPYC)."]}